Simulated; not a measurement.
{"formula": "Ag2CdSiS4", "space_group": "Pmn2_1", "property": "Bader charges", "method": {"name": "r²SCAN, with Bader's analysis of the density", "program": "our DFT code", "known_error": "In our tests on over 100 crystals, our DFT code's and VASP's mean charges of an element differed by 0.01 e in the median, and by about 0.3 e at most, in perchlorates, where our DFT code's match a calculation with all the electrons."}, "notes": ["A Bader charge is not an oxidation state: in a salt it's usually smaller, and in an alloy it also counts how the atoms share the space.", "Our own script averages the atoms' charges, and gives any maximum of the density on a bond between two like atoms of a non-metal or metalloid to those atoms.", "The remaining notes are on the crystal's structure and ground state.", "r²SCAN puts Cu's and Ag's filled d levels too high, so such a compound's gap is typically 0.6 to 1.1 eV too narrow, and can close."], "structure": {"cell": {"a": 7.648, "b": 7.045, "c": 6.606}, "sites": [["Ag", "4b", 0.2397, 0.173, 0], ["Cd", "2a", 0, 0.3633, 0.4814], ["Si", "2a", 0, 0.6766, 0.9834], ["S", "2a", 0, 0.3945, 0.8679], ["S", "2a", 0, 0.6815, 0.3057], ["S", "4b", 0.2263, 0.8279, 0.88]], "relaxed_in": "r²SCAN", "starting_structure": "a calculated one from the Materials Cloud three-dimensional crystals database, as copied in the data set Massive Atomic Diversity"}, "values": {"mean_charges_e": {"Ag": 0.45, "Cd": 0.98, "Si": 2.68, "S": -1.14}, "mean_basin_volumes_Å3": {"Ag": 22.0, "Cd": 20.0, "Si": 5.9, "S": 27.0}}, "ground_state": {"method": "r²SCAN", "program": "our DFT code", "energy_above_hull_meV_per_atom": 0, "magnetic_order": "none"}, "run_times": {"this_property": ["Our DFT code, r²SCAN single point with Bader charges (16 atoms, 120 k-points): 36 s on 4 vCPUs (AMD EPYC)."]}}